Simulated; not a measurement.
{"formula": "ScIrZn2", "space_group": "Pmmn", "property": "relaxed structure and formation energy", "method": {"name": "r²SCAN", "program": "dft", "known_error": "On alloys and other crystals with few anions or none in our tests, it missed measured formation enthalpies by 0.05 eV per atom and volumes by 1.5% on average. Its competing phases and elements may have used any of our builds. Put on one zero, their energies agreed within 0.13 meV per atom in nine of ten, but about one magnetic run in fifty ended in another state."}, "notes": ["A learned potential took the relaxation's first steps, and DFT finished it. No distortion of lower symmetry was looked for, except any that an order of spins or orbitals brings, so the crystal may be unstable against one.", "The values with spin–orbit coupling rest on a further run, with no atom moved. All the others leave it out.", "The hull is built from a list of measured and predicted phases of these elements, in the same method. Most of those were relaxed by a learned potential and then loosely by DFT, which in a few left the potential's cell as it was.", "In our tests the cohesive energies of 22 transition metals missed by 0.4 eV per atom on average, and a compound carries its elements' errors in proportion.", "The states at the Fermi level are averaged over about 0.1 eV.", "The formation energy is relative to hcp Sc (ferromagnetic in r²SCAN, unlike the real metal; the moments lower that metal by about 40 meV per Sc atom), fcc Ir and hcp Zn.", "Our list of phases has no other structure of this formula, so none was compared."], "structure": {"origin_choice": 2, "cell": {"a": 4.548, "b": 5.547, "c": 4.834}, "sites": [["Sc", "2a", 0.25, 0.25, 0.1415], ["Ir", "2b", 0.25, 0.75, 0.1842], ["Zn", "4e", 0.25, 0.5066, 0.6601]], "relaxed_in": "r²SCAN", "before_relaxation": {"source": "a calculated one from the Alexandria database", "space_group": "Pmmn", "origin_choice": 2, "cell": {"a": 4.581, "b": 5.611, "c": 4.881}, "sites": [["Sc", "2a", 0.25, 0.25, 0.1407], ["Ir", "2b", 0.25, 0.75, 0.1824], ["Zn", "4e", 0.25, 0.5059, 0.6598]]}}, "values": {"formation_energy_eV_per_atom": -0.592, "energy_above_hull_meV_per_atom": 77, "cohesive_energy_eV_per_atom": 4.12, "band_gap_eV": 0.0, "states_at_fermi_level_per_eV_per_atom": 0.44, "unenhanced_sommerfeld_coefficient_mJ_per_K2_per_mol_of_atoms": 1.03, "density_g_per_cm3": 10.02, "volume_Å3_per_atom": 15.25, "magnetic_order": "none", "formation_energy_with_spin_orbit_eV_per_atom": -0.584, "band_gap_with_spin_orbit_eV": 0.0, "states_at_fermi_level_with_spin_orbit_per_eV_per_atom": 0.43, "dimensions_of_bonding": 3, "is_polar": false, "nearest_neighbours_Å": {"Ir–Zn": 2.67, "Sc–Zn": 2.73}, "neighbours": {"Sc": "8 Zn (2 at 2.73, 4 at 2.81 and 2 at 2.88 Å) and 4 Ir (2 at 2.77 and 2 at 2.78 Å) [anticuboctahedron]", "Ir": "8 Zn (2 at 2.67, 4 at 2.79 and 2 at 2.87 Å) and 4 Sc (2 at 2.77 and 2 at 2.78 Å) [anticuboctahedron]", "Zn": "4 Ir (1 at 2.67, 2 at 2.79 and 1 at 2.87 Å), 4 Zn (1 at 2.70, 2 at 2.75 and 1 at 2.85 Å) and 4 Sc (1 at 2.73, 2 at 2.81 and 1 at 2.88 Å) [anticuboctahedron]"}, "shortest_distances_of_other_pairs_Å": {"Sc–Sc": 3.84}, "lowest_mixture_of_other_formulas": [{"formula": "ScIrZn4", "space_group": "F-43m", "share_of_atoms": 0.75, "formation_energy_eV_per_atom": -0.517, "structure_is_from": "Alexandria"}, {"formula": "ScIr", "space_group": "Pm-3m", "share_of_atoms": 0.25, "formation_energy_eV_per_atom": -1.122, "structure_is_from": "the Materials Project"}], "energy_above_that_mixture_meV_per_atom": 77}, "notes_on_the_results": {"notes": ["No lower state came from starting with parallel or opposed spins."]}, "run_times": {"relaxation_and_ground_state": ["The learned potential PET-MAD, first guess at the structure, which DFT may not use (8 atoms): 14 s on 4 vCPUs (AMD EPYC).", "r²SCAN single point, 7 runs (8 atoms): from 11 s (256 k-points, light settings) to 38 s (256 k-points, spin-polarised, light settings) on 4 vCPUs, summing to 2.7 min.", "r²SCAN single point, 4 runs (16 atoms, 128 k-points, spin-polarised, light settings): 11 to 24 s each on 16 vCPUs (Intel Xeon), summing to 68 s.", "r²SCAN relaxation, 2 runs (8 atoms): 7 s (756 k-points, 5 steps) and 11 s (300 k-points, 7 steps) on 16 vCPUs.", "r²SCAN single point with band energies (8 atoms, 360 k-points, bands at 308 k-points): 6 s on 16 vCPUs (AMD EPYC).", "r²SCAN single point with density of states (8 atoms, 192 k-points, 1,536-point k-mesh for the density of states): 9 s on 16 vCPUs (Intel Xeon).", "r²SCAN+SOC single point with density of states (8 atoms, 192 k-points, 1,536-point k-mesh for the density of states): 21 s on 16 vCPUs (AMD EPYC).", "Together these used 44 vCPU-minutes."]}}